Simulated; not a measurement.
{"formula": "RbHg2TcBr8", "space_group": "P-1", "property": "orbital make-up of the electronic states", "method": {"name": "r²SCAN+rVV10, with Löwdin's projections of the states", "program": "our DFT code", "known_error": "In our tests on 61 crystals, our DFT code and VASP agreed within 0.05 eV on a centre and 1 point on a share nine times in ten, but another choice of orbitals often changes a share by 10 to 60% of itself, and typically moves a centre by 0.1 eV, or by 0.3 for an early metal's d and 0.7 for a metal's p."}, "notes": ["Our DFT code projects the states on free atoms' orbitals, made orthogonal by Löwdin's method, and our own script averages over energy, so counts and shares are approximate.", "A shell's centre is the mean energy of the middle 80% of its filled states, over all its element's atoms, and its marks are the means around their 10% and 90% points. Its count includes its share of the bonds, so a formally empty shell has one too.", "Energies are from the valence-band top, and states are counted down to −12 eV, or −17 for Rb 4p, Hg 5d and Br 4p. A shell may have gaps between its marks, so its centre is a mean and needn't be a level. Weight in a distant band can pull a mark far out, and the centre too.", "The shares of the highest filled and the lowest empty state are means over any states that are degenerate with them. Those within 0.3 eV can differ, since a flatter band nearby can outweigh that state.", "The rest of the states lies in shells that aren't named, such as most elements' outer s, or in no orbital, as between the atoms. Most metals' empty p shells aren't projected on, so their neighbours' counts and shares take in part of that weight.", "These states are calculated without spin–orbit coupling, which would split Br 4p, Hg 5d and Rb 4p.", "The remaining notes are on the crystal's structure and ground state.", "Without a U, the gap in r²SCAN+rVV10 of a compound with moments on an open d shell can be several times too narrow.", "r²SCAN+rVV10 can choose the wrong magnetic order, or give one to a crystal that really has none."], "caution": "The crystal's structure or ground state is in some doubt; see the notes after the results.", "structure": {"cell": {"a": 6.71, "b": 6.743, "c": 8.776, "alpha": 72.88, "beta": 82.39, "gamma": 81.12}, "sites": [["Rb", "1a", 0, 0, 0], ["Hg", "2i", 0.4969, 0.548, 0.2229], ["Tc", "1g", 0, 0.5, 0.5], ["Br", "2i", 0.0754, 0.5329, 0.7691], ["Br", "2i", 0.1855, 0.8092, 0.3561], ["Br", "2i", 0.329, 0.2719, 0.4833], ["Br", "2i", 0.5026, 0.7898, 0.9225]], "relaxed_in": "r²SCAN+rVV10", "starting_structure": "a calculated one from the Alexandria database"}, "values": {"filled_shells": {"Rb 4p": {"electrons_per_atom": 6.0, "centre_eV": -10.76, "lower_mark_eV": -10.8, "upper_mark_eV": -10.7}, "Hg 5d": {"electrons_per_atom": 10.0, "centre_eV": -6.78, "lower_mark_eV": -7.1, "upper_mark_eV": -5.6}, "Tc 4d": {"electrons_per_atom": 5.6, "centre_eV": -2.75, "lower_mark_eV": -4.8, "upper_mark_eV": -0.4}, "Br 4p": {"electrons_per_atom": 5.4, "centre_eV": -3.07, "lower_mark_eV": -5.2, "upper_mark_eV": -1.6}}, "shares_within_0.3_eV_of_the_valence_band_top_percent": {"Tc 4d": 68, "Br 4p": 17, "the rest": 16}, "shares_within_0.3_eV_of_the_conduction_band_bottom_percent": {"Tc 4d": 69, "Br 4p": 20, "the rest": 11}, "shares_of_the_highest_filled_state_percent": {"Tc 4d": 69, "Br 4p": 19, "the rest": 12}, "shares_of_the_lowest_empty_state_percent": {"Tc 4d": 64, "Br 4p": 20, "the rest": 16}}, "ground_state": {"method": "r²SCAN+rVV10", "program": "our DFT code", "energy_above_hull_meV_per_atom": 62, "magnetic_order": "antiferromagnetic", "kind_of_order_is_decided_in_this_method": false}, "notes_on_the_results": {"notes": ["The highest energy at which Rb 4p holds most of the states is −10.73 eV, and the next band begins 3.55 eV above that.", "The remaining notes are on the crystal's structure and ground state.", "The crystal's relaxation moved far from the starting structure.", "Started from a learned potential's guess instead, DFT relaxes the crystal into another form, with space group P-1 and 29.65 Å³ per atom, which is 7 meV per atom lower, and which the energy above the hull doesn't count.", "The magnetic order is undecided, since the lowest states are too close to rank with confidence.", "The gap depends on the order: in r²SCAN+rVV10 and on the same k-points, another state, with a net moment of 2.0 μB per formula unit, has a gap that is 0.05 eV narrower."]}, "run_times": {"this_property": ["Our DFT code, r²SCAN+rVV10 single point with density of states (24 atoms, 60 k-points, 315-point k-mesh for the density of states, spin-polarised): 2.1 min on 16 vCPUs (AMD EPYC)."]}}